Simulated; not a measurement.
{"formula": "Nd5Ru19P12", "space_group": "P-62m", "property": "Bader charges", "method": {"name": "r²SCAN, with Bader's analysis of the density", "program": "our DFT code", "known_error": "In our tests on ten compounds of lanthanides with 4f in the core, our DFT code's charge on the lanthanide was 0.03 to 0.08 e higher than VASP's, and no other element's differed by more."}, "notes": ["Sites are numbered by element in the order of the structure's list, and are given only where an element's atoms differ by 0.05 e or more.", "A Bader charge is not an oxidation state: in a salt it's usually smaller, and in an alloy it also counts how the atoms share the space.", "Our own script averages the atoms' charges, and gives any maximum of the density on a bond between two like atoms of a non-metal or metalloid to those atoms.", "Electrons between the atoms, as in an electride, count as an atom's unless the density has a maximum there.", "The remaining notes are on the crystal's structure and ground state.", "Nd is calculated as trivalent, with its 4f electrons held in the core, so their moment and levels are left out. Its PAW file is pslibrary's, regenerated with an added f projector that was set by agreement with VASP."], "values": {"mean_charges_e": {"Nd": 1.59, "Ru": -0.15, "P": -0.42}, "charges_of_unlike_sites_e": {"Ru1": -0.75, "Ru2": 0.1, "Ru3": -0.17, "Ru4": -0.19, "Ru5": -0.14, "P1": -0.41, "P2": -0.54, "P3": -0.37}, "mean_basin_volumes_Å3": {"Nd": 17.2, "Ru": 15.5, "P": 13.8}}, "structure": {"cell": {"a": 12.551, "c": 4.002}, "sites": [["Nd", "2c", "1/3", "2/3", 0], ["Nd", "3g", 0.1842, 0, 0.5], ["Ru", "1a", 0, 0, 0], ["Ru", "3f", 0.5551, 0, 0], ["Ru", "3g", 0.7151, 0, 0.5], ["Ru", "6j", 0.1847, 0.8062, 0], ["Ru", "6k", 0.1241, 0.4918, 0.5], ["P", "3f", 0.3756, 0, 0], ["P", "3f", 0.8122, 0, 0], ["P", "6k", 0.1713, 0.6957, 0.5]], "relaxed_in": "r²SCAN", "starting_structure": "a calculated one from the Materials Project"}, "ground_state": {"method": "r²SCAN", "program": "our DFT code", "energy_above_hull_meV_per_atom": 0, "magnetic_order_without_4f_moments": "none"}, "run_times": {"this_property": ["Our DFT code, r²SCAN single point with Bader charges (36 atoms, 192 k-points): 1.7 min on 16 vCPUs (AMD EPYC)."]}}